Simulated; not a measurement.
{"property": "capture of carriers at a defect's level", "host": "monoclinic HfO₂", "formula": "HfO2", "space_group": "P2_1/c", "defect": "F on a site of O next to F on a site of O", "symbol": "F_O–F_O", "level": "(-1/-2)", "lies_on": "site 2 of O's 2 kinds (3 Hf at a mean 2.08 Å in the crystal) and site 2 of O's 2 kinds (3 Hf at a mean 2.08 Å in the crystal)", "series": ["Capture at the levels of F_O–F_O in monoclinic HfO₂", "Capture at the (-1/-2) level of F_O in monoclinic HfO₂, alone and with a neighbouring defect"], "method": "Every value is calculated by DFT, and not measured, in our plane-wave PAW DFT code. Each is under its method's name: the screened hybrid HSE06; DD-r²SCAN, which is r²SCAN with a share of 1/ε∞ = 0.22 of unscreened exact exchange; the middle-range hybrid HISS; or plain r²SCAN, whose gap is too narrow. The cell has 144 sites, on r²SCAN's lattice, with one mean-value k-point and smooth cutoffs centred on 510 eV (HSE06 and HISS) and 570 eV (DD-r²SCAN and r²SCAN). Each charge's start came from a search of many sites, shapes and spins in r²SCAN and HSE06, on an earlier build. HSE06 relaxed those starts. To find two states that a downhill path joins, one charge's structure is then given the other charge and relaxed. Each method relaxed both states at those spins, and followed each along the line through the minima, with closed shells kept unpolarised. Lower electronic states were searched for at both minima's structures, and not at the other points. The points take a looser SCF tolerance than the default, which moved a test's energy by under 0.2 meV. Where the carrier leaves its orbital on the defect, the difference of the two curves is extended as a straight line. Levels have Kumagai and Oba's correction (Phys. Rev. B 89, 195205), and count from that method's own band edges. The ions beyond the cell are added, as a second vibration that a point charge displaces, to the relaxation energies, Huang–Rhys factors, light, barriers and cross-sections. Cross-sections follow Alkauskas, Yan and Van de Walle (Phys. Rev. B 90, 075202), on each method's anharmonic curves. All take HSE06's electron–phonon coupling with the bands within 26 meV of the edge, uncorrected for the cell's charge, and a point charge's Sommerfeld factor at HSE06's harmonic mean mass. That analysis is by our own code. There is no spin–orbit coupling, dispersion term, vibrational entropy or narrowing of the gap by vibrations.", "lab_check": {"result": "This kind missed most of the marks that were set before it was compared with measurements. Only its levels passed. The figures are HSE06's, mostly for Si, Ge and GaN, and no gate oxide or silicon nitride was checked.", "levels": "Passed in HSE06 and DD-r²SCAN, and missed in the other two. 55 of 57 were found, and missed by 0.13 eV on average (10% of the gap), and by up to 0.67. DD-r²SCAN's missed by 0.13, HISS's by 0.18 and r²SCAN's by 0.28. Differences within a host missed by 0.14 eV, which is 90% of their mean size, though those over 0.2 eV had the right sign in 93% of pairs. The only three in oxides (Ga₂O₃ and ZnO) were all about 0.4 eV too shallow (34 to 71% of their depth). HSE06's gaps of GaN and AlN are 8% too narrow, and the other hybrids' 5 to 16% too wide. Oxides' gaps may be further off.", "relaxation_energies": "Missed. 20 were too large by 0.17 eV on average (53% of the measured mean), as an offset and not a factor, and the other hybrids' were larger still. In GaN about 0.07 eV of that comes from how the measured ones are defined. Changes within a host were good to 28%, and those over 0.1 eV had the right sign in 96% of pairs. Ten phonon energies were 37% too low, largely as they leave out the ions beyond the cell.", "light": "Missed. All 16 energies were too low, by 0.45 eV on average (17%; DD-r²SCAN's missed by 12% and HISS's by 11%) and by up to 1.3 in ZnO, though changes over 0.2 eV within a host all had the right sign. Ten widths in GaN were within 11% on average, but their order was unreliable.", "cross_sections": "Missed badly. 30 of 44 got a value. The 16 that release under three times their relaxation energy were off by a median factor of 10, and by up to 10⁵. The other 14 were off by a median factor of about 6,000, and by up to 10¹⁰ or more, nearly all too low, as were all 7 at attractive centres.", "barriers": "Missed. The cross-sections' own had a value for only 11, which missed by 0.02 eV on average, or as much as their size. Of the 16 classical barriers on the curves, 8 were under 0.1 eV, and the rest were 0.12 to 2.3 eV. So a high barrier or a small cross-section here doesn't show that the real capture is slow."}, "known_error": "A random sample, of 69 levels of 25 defects, was repeated in HSE06 in a cell about twice as large, at one k-point. In gaps over 2 eV the levels moved by 0.3% of the gap on average, the relaxation energies by 1.5% of their mean and the barriers by 5% of theirs. In narrower gaps those were 1.3%, 7% and 27%, the last mostly in a few cases. Cross-sections typically moved under twofold, but at worst by over 10⁵ (in Ge). By the later, fuller set of those repeats, about one in nine distances between the minima, and one in seven Huang–Rhys factors, moved by 10% or more. Searching 26 crossings in all coordinates changed their barriers by about 20% of their mean, and lowered 5 by over 0.1 eV. In a small cell, VASP's HSE06 repeated 172 sums of the two relaxation energies to 0.3% of their mean in the wider gaps, and to 0.5% in the narrower. In one more it ended in another electronic state, and was 55% higher. A barrier that rests on an extended curve is rough. Searching 61 defects again, with three times the random moves, found a lower state at 7 of their 183 stable charges (4%).", "definitions": "Q is the mass-weighted distance along the straight line from the higher charge's minimum (x = 0) to the lower's (x = 1). A charge's relaxation energy is its energy at the other's structure above its own minimum. Its phonon energy is from the cell's curvature along Q about that minimum, and its Huang–Rhys factor counts the phonons in its relaxation. A barrier on the curves is the least classical energy at which the two states meet, with the carrier at its band's edge. Tunnelling or a crossing off the line can make a real activation energy far lower, and a repulsive centre's field adds to it. Marcus's is (released − λ)²/4λ, for the mean relaxation energy λ, where the two are within twofold. A capture is inverted if it releases more than the final charge's relaxation energy. Light's energies are vertical ones, between the level and that band's edge. They're given where they lie in the gap and both charges keep the carrier on the defect, and don't show that it glows. A width is at half height, for a Gaussian. It takes one vibration along the line for all those in the cell, and so is narrower than they would give wherever soft and stiff ones both take part. A cross-section is for direct capture by many phonons alone, into one final structure, and is the coefficient over √(3kT/m), with the density-of-states mass. It leaves out capture through excited or hydrogen-like states, other vibrations, Auger capture and light, so a real one can be far larger. The carrier is taken to be in its band, though many oxides trap holes by themselves. A host's atom between the sites, with an empty site beside it, has sometimes just swung aside by about 1 Å, with its bonds whole. A small v is a vacancy.", "notes_with_values_in_HSE06_unless_they_name_another_method": ["In this host HSE06 traps a hole with no defect, about 0.11 eV from its band's edge. So a defect binds one only by as much as its level is deeper than that.", "Some of these results are doubtful; see the notes after them."], "band_gap_eV": {"HSE06": 5.72, "DD-r²SCAN": 6.58, "HISS": 6.58, "r²SCAN": 4.59}, "level_above_valence_band_eV": {"HSE06": 5.53, "DD-r²SCAN": 6.09, "HISS": 6.31, "r²SCAN": 4.7}, "distance_between_the_minima_u½Å": {"HSE06": 2.31, "DD-r²SCAN": 2.41, "HISS": 2.47, "r²SCAN": 2.18}, "longest_move_of_an_atom_Å": {"HSE06": 0.13, "DD-r²SCAN": 0.13, "HISS": 0.14, "r²SCAN": 0.12}, "part_of_each_relaxation_energy_from_ions_beyond_the_cell_eV": 0.28, "states": [{"charge": -1, "net_spin_μB": 1, "structure_in_HSE06": "One F lies 0.92 Å from a 3-fold site of O, with 2 Hf at 2.17 to 2.18 Å, 1 F at 2.29 Å and 4 O at 2.45 to 2.77 Å. One F lies between the sites, with 4 Hf at 2.24 to 2.78 Å, 1 F at 2.29 Å and 5 O at 2.53 to 2.75 Å. A 3-fold site of O is empty, 3.69 Å from the F and 1.73 Å from the F. Those two atoms are 2.29 Å apart.", "relaxation_energy_eV": {"HSE06": 0.78, "DD-r²SCAN": 0.82, "HISS": 0.85, "r²SCAN": 0.67}, "phonon_energy_meV": {"HSE06": 26, "DD-r²SCAN": 26, "HISS": 26, "r²SCAN": 24}, "Huang_Rhys_factor": {"HSE06": 22.0, "DD-r²SCAN": 24.0, "HISS": 25.0, "r²SCAN": 19.0}}, {"charge": -2, "net_spin_μB": 0, "structure_in_HSE06": "One F lies 0.98 Å from a 3-fold site of O, with 3 Hf at 2.17 to 2.81 Å, 1 F at 2.29 Å and 4 O at 2.43 to 2.75 Å. One F lies between the sites, with 4 Hf at 2.27 to 2.68 Å, 1 F at 2.29 Å and 5 O at 2.49 to 2.70 Å. A 3-fold site of O is empty, 3.75 Å from the F and 1.75 Å from the F. Those two atoms are 2.29 Å apart.", "relaxation_is_a_rough_one_from_an_extended_curve_in": "r²SCAN", "relaxation_energy_eV": {"HSE06": 0.67, "DD-r²SCAN": 0.72, "HISS": 0.75, "r²SCAN": 0.52}, "phonon_energy_meV": {"HSE06": 27, "DD-r²SCAN": 28, "HISS": 28, "r²SCAN": 24}, "Huang_Rhys_factor": {"HSE06": 18.0, "DD-r²SCAN": 19.0, "HISS": 20.0, "r²SCAN": 13.0}}], "electron_capture": {"reaction": "F_O–F_O(-1) + e⁻ → F_O–F_O(-2)", "centre": "repulsive", "energy_released_eV": {"HSE06": 0.19, "DD-r²SCAN": 0.49, "HISS": 0.27, "r²SCAN": -0.12}, "barrier_on_the_curves_eV": {"DD-r²SCAN": 0.02, "HISS": 0.09}, "Marcus's_barrier_eV": {"HSE06": 0.1, "DD-r²SCAN": 0.03, "HISS": 0.09, "r²SCAN": 0.21}, "absorbed_light_that_frees_the_carrier_eV": {"HSE06": 0.96, "DD-r²SCAN": 1.3, "HISS": 1.12, "r²SCAN": 0.56}, "doubts_on_the_cross_section": "With the coupling at F_O–F_O(-1) instead, HSE06 gives 5.9e-18 cm².", "direct_multiphonon_cross_section_at_300_K_cm²": {"HSE06": 5.9e-20, "DD-r²SCAN": 1.4e-18, "HISS": 9.5e-20, "r²SCAN": 2.6e-22}, "its_range_among_the_hybrids_in_decades": 1.4, "in_HSE06": {"coupling_eV_per_u½Å": 0.0042, "coupling_taken_at": "F_O–F_O(-2)", "Sommerfeld_factor_at_300_K": 0.009, "coefficient_at_300_K_cm³_per_s": 5.5e-13, "cross_section_cm²": {"150 K": 4.3e-21, "450 K": 2.1e-19}, "its_activation_energy_near_300_K_eV": 0.09}}, "hole_capture": {"reaction": "F_O–F_O(-2) + h⁺ → F_O–F_O(-1)", "centre": "attractive", "energy_released_eV": {"HSE06": 5.53, "DD-r²SCAN": 6.09, "HISS": 6.31, "r²SCAN": 4.7}, "barrier_on_the_curves_eV": {"HSE06": "over 2.5", "DD-r²SCAN": "over 2.5", "HISS": "over 2.5", "r²SCAN": "over 2.5"}, "Marcus's_barrier_eV": {"HSE06": "over 2.5", "DD-r²SCAN": "over 2.5", "HISS": "over 2.5", "r²SCAN": "over 2.5"}, "emitted_light_eV": {"HSE06": 4.76, "DD-r²SCAN": 5.28, "HISS": 5.46, "r²SCAN": 4.03}, "its_width_at_0_K_eV": {"HSE06": 0.46, "DD-r²SCAN": 0.47, "HISS": 0.48, "r²SCAN": 0.45}, "doubts_on_the_cross_section": "In HSE06 the capture releases over three times its relaxation energy, where one vibration gives far too little, and other routes usually take over. An attractive centre often captures much faster through its hydrogen-like states.", "direct_multiphonon_cross_section_at_300_K_cm²": {"HSE06": "under 1e-24", "DD-r²SCAN": "under 1e-24", "HISS": "under 1e-24", "r²SCAN": "under 1e-24"}, "in_HSE06": {"coupling_eV_per_u½Å": 0.0014, "coupling_taken_at": "F_O–F_O(-1)", "Sommerfeld_factor_at_300_K": 30.0}}, "agreement_between_methods": {"the_level_lies": {"in the gap's upper half": "HSE06, DD-r²SCAN and HISS", "outside the gap": "r²SCAN"}, "the_lower_barrier_on_the_curves_is": {"the electron's": "HSE06, DD-r²SCAN, HISS and r²SCAN"}, "the_electron's_capture_is": {"not inverted": "HSE06, DD-r²SCAN, HISS and r²SCAN"}, "the_hole's_capture_is": {"inverted": "HSE06, DD-r²SCAN, HISS and r²SCAN"}, "range_of_λ_among_the_hybrids_as_percent_of_its_mean": 10}, "atoms_in_HSE06": {"orbital_that_takes_the_carrier": "By Löwdin's projections at x = 0.5 and one k-point, which can make like atoms differ, it has 31% on Hf1 (mostly d), 21% on Hf3 (mostly d), 13% on Hf8 (mostly d) and 7% on Hf7 (mostly d), and 6% on the half of the atoms that is furthest from the defect.", "bonds_and_near_distances_that_change_most_Å_from_-1_to_-2": ["Hf1–Hf3 3.08 → 2.95", "Hf4–F2 2.784 → 2.681", "O8–Hf1 2.592 → 2.690", "Hf7–O7 2.130 → 2.052", "Hf3–O10 2.217 → 2.290", "Hf1–O6 2.191 → 2.252", "Hf6–F1 2.866 → 2.811"], "columns": "atom | place at x = 0, in Å from the defect's middle | move to x = 1, in Å | moments at x = 0 and 1, in μB | Bader charges likewise", "nearest_atoms": ["F1 | -0.45 -0.91 1.68 | -0.02 -0.01 0.06 | 0.01 0.00 | -0.82 -0.82", "F2 | 0.20 0.53 0.02 | 0.04 -0.06 0.03 | 0.01 0.00 | -0.85 -0.85", "Hf1 | -0.84 -0.99 -1.26 | 0.01 0.01 -0.08 | 0.36 0.00 | 2.08 1.84", "Hf2 | 1.81 1.37 -1.43 | -0.03 -0.01 0.00 | 0.00 0.00 | 2.50 2.47", "Hf3 | -0.49 0.95 -3.62 | -0.02 -0.06 0.03 | 0.20 0.00 | 2.10 1.92", "Hf4 | 1.56 -1.58 1.22 | -0.02 0.01 -0.01 | 0.01 0.00 | 2.79 2.79", "Hf5 | -1.33 1.07 1.64 | 0.00 -0.01 0.00 | 0.00 0.00 | 2.80 2.80", "O1 | -0.69 0.53 3.64 | -0.01 0.01 0.02 | 0.00 0.00 | -1.35 -1.35", "O2 | 0.47 -3.20 1.83 | 0.00 0.00 0.00 | 0.00 0.00 | -1.35 -1.35", "O3 | 1.19 2.07 -3.30 | -0.01 -0.01 0.02 | 0.00 0.00 | -1.37 -1.37", "O4 | 2.67 -0.04 -0.01 | 0.01 0.00 0.00 | 0.00 0.00 | -1.41 -1.41", "O5 | 0.36 2.15 1.96 | 0.00 -0.01 0.00 | 0.00 0.00 | -1.35 -1.36", "O6 | -2.37 -0.03 -0.01 | 0.00 0.00 0.02 | 0.01 0.00 | -1.42 -1.43", "O7 | -2.20 -0.01 -2.66 | -0.12 0.03 0.02 | 0.05 0.00 | -1.45 -1.46", "O8 | -2.04 -2.74 0.22 | -0.03 -0.02 0.02 | 0.00 0.00 | -1.39 -1.39", "Hf6 | -1.77 -1.11 4.21 | 0.00 0.00 0.00 | 0.00 0.00 | 2.77 2.77", "O9 | 0.78 -0.40 -4.47 | 0.07 0.07 -0.08 | 0.04 0.00 | -1.37 -1.37", "Hf7 | -3.11 1.47 -1.41 | 0.02 0.00 0.01 | 0.06 0.00 | 2.74 2.70", "O10 | -1.17 2.51 -5.04 | -0.01 0.00 -0.02 | 0.01 0.00 | -1.41 -1.41", "Hf8 | -2.68 -1.55 -4.05 | 0.07 0.03 0.03 | 0.08 0.00 | 2.72 2.61"]}, "curves_in_HSE06": {"columns": "x | Q in u½Å | the cell's energy in eV above its own minimum, of F_O–F_O(-1) | of F_O–F_O(-2). Brackets mark a point that the curve leaves out, as one charge's electrons are changing their state there or before it, and a dash one that wasn't obtained.", "points": ["-3.56 | -8.23 | (3.540) | –", "-1.24 | -2.86 | (0.453) | (0.929)", "-0.55 | -1.27 | 0.123 | (0.713)", "0.00 | 0.00 | 0.000 | 0.385", "0.25 | 0.58 | 0.029 | 0.232", "0.50 | 1.15 | 0.117 | 0.109", "0.75 | 1.73 | 0.271 | 0.029", "1.00 | 2.31 | 0.492 | 0.000", "1.56 | 3.60 | 1.251 | 0.159", "2.08 | 4.79 | 2.291 | 0.618", "2.59 | 5.98 | 3.681 | 1.413", "3.12 | 7.21 | 5.487 | 2.611"]}, "host_crystal": {"primitive_cell_Å": ["5.1136 0.0000 -0.0068", "0.0000 5.1816 0.0000", "-0.8647 0.0000 5.2237"], "supercell_matrix": [[-1, 2, -1], [1, 2, 1], [2, -1, -1]], "nearest_image_Å": 12.4, "means_over_directions_in_r²SCAN": {"optical_permittivity": 4.55, "static_permittivity": 17.6, "mean_longitudinal_optical_phonon_meV": 83}, "masses_of_one_band_and_valley_in_HSE06": {"electron": {"density_of_states": 1.6, "harmonic_mean": 1.3}, "hole": {"density_of_states": 3.1, "harmonic_mean": 2.7}}}, "notes_on_the_results": {"notes_with_values_in_HSE06_unless_they_name_another_method": ["In F_O–F_O(-1), F has left its site.", "In F_O–F_O(-2), F has left its site.", "In r²SCAN the level lies outside the gap, so one of the two charges would give up its carrier to a band."]}, "run_times": ["HSE06 relaxation and search for lower electronic states in our DFT code, 3 runs (144 atoms): 36 to 47 s each on one H100.", "HSE06 in our DFT code: both charges' relaxations, the points of both curves, and the searches for lower electronic states (144 atoms): 343 s on one H100.", "HSE06 relaxation of the perfect supercell, and band edges in the primitive cell, in our DFT code (144 atoms): 19 s on one H200.", "HSE06 electron–phonon couplings with the band edges in our DFT code (144 atoms): 172 s on one H100.", "DD-r²SCAN in our DFT code: both charges' relaxations, the points of both curves, and the searches for lower electronic states (144 atoms): 457 s on one H100.", "DD-r²SCAN relaxation of the perfect supercell, and band edges in the primitive cell, in our DFT code (144 atoms): 26 s on one H200.", "HISS in our DFT code: both charges' relaxations, the points of both curves, and the searches for lower electronic states (144 atoms): 477 s on one H100.", "HISS relaxation of the perfect supercell, and band edges in the primitive cell, in our DFT code (144 atoms): 49 s on one H200.", "r²SCAN in our DFT code: both charges' relaxations, the points of both curves, and the searches for lower electronic states (144 atoms): 1,849 s on 32 vCPUs (AMD EPYC 9755).", "r²SCAN relaxation of the perfect supercell, and band edges in the primitive cell, in our DFT code (144 atoms): 21 s on 32 vCPUs (AMD EPYC)."]}